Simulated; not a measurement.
{"formula": "Y2Pd3AuGe4", "space_group": "P-4m2", "property": "relaxed structure and formation energy", "method": {"name": "r²SCAN", "program": "dft", "known_error": "On alloys and other crystals with few anions or none in our tests, it missed measured formation enthalpies by 0.05 eV per atom and volumes by 1.5% on average. Its competing phases and elements may have used any of our builds. Put on one zero, their energies agreed within 0.13 meV per atom in nine of ten, but about one magnetic run in fifty ended in another state."}, "notes": ["A learned potential took the relaxation's first steps, and DFT finished it. No distortion of lower symmetry was looked for, except any that an order of spins or orbitals brings, so the crystal may be unstable against one.", "The values with spin–orbit coupling rest on a further run, with no atom moved. All the others leave it out.", "The hull is built from a list of measured and predicted phases of these elements, in the same method. Most of those were relaxed by a learned potential and then loosely by DFT, which in a few left the potential's cell as it was.", "In our tests the cohesive energies of 22 transition metals missed by 0.4 eV per atom on average, and a compound carries its elements' errors in proportion.", "The states at the Fermi level are averaged over about 0.1 eV.", "A label such as Pd1 counts that element's sites, in the structure's order.", "The formation energy is relative to hcp Y (ferromagnetic in r²SCAN, unlike the real metal; the moments lower that metal by about 40 meV per Y atom), fcc Pd (ferromagnetic in r²SCAN, unlike the real metal; the moments lower that metal by about 10 meV per Pd atom), fcc Au and diamond Ge.", "Our list of phases has no other structure of this formula, so none was compared."], "structure": {"cell": {"a": 4.249, "c": 10.333}, "sites": [["Y", "2g", 0, 0.5, 0.2492], ["Pd", "1a", 0, 0, 0], ["Pd", "2g", 0, 0.5, 0.6273], ["Au", "1b", 0.5, 0.5, 0], ["Ge", "1c", 0.5, 0.5, 0.5], ["Ge", "1d", 0, 0, 0.5], ["Ge", "2g", 0, 0.5, 0.8597]], "relaxed_in": "r²SCAN", "before_relaxation": {"source": "a calculated one from the Alexandria database", "space_group": "P-4m2", "cell": {"a": 4.286, "c": 10.403}, "sites": [["Y", "2g", 0, 0.5, 0.248], ["Pd", "1a", 0, 0, 0], ["Pd", "2g", 0, 0.5, 0.6282], ["Au", "1b", 0.5, 0.5, 0], ["Ge", "1c", 0.5, 0.5, 0.5], ["Ge", "1d", 0, 0, 0.5], ["Ge", "2g", 0, 0.5, 0.8602]]}}, "values": {"formation_energy_eV_per_atom": -0.733, "energy_above_hull_meV_per_atom": 45, "cohesive_energy_eV_per_atom": 4.68, "band_gap_eV": 0.0, "states_at_fermi_level_per_eV_per_atom": 0.37, "unenhanced_sommerfeld_coefficient_mJ_per_K2_per_mol_of_atoms": 0.87, "density_g_per_cm3": 8.76, "volume_Å3_per_atom": 18.66, "magnetic_order": "none", "formation_energy_with_spin_orbit_eV_per_atom": -0.737, "band_gap_with_spin_orbit_eV": 0.0, "states_at_fermi_level_with_spin_orbit_per_eV_per_atom": 0.37, "dimensions_of_bonding": 3, "is_polar": false, "nearest_neighbours_Å": {"Pd–Ge": 2.4, "Au–Ge": 2.57, "Y–Ge": 3.21}, "neighbours": {"Y": "8 Ge (4 at 3.21 and 4 at 3.35 Å), 6 Pd (4 at 3.26 and 2 at 3.34 Å) and 2 Au at 3.34 Å", "Pd1": "4 Ge at 2.57 Å, 4 Au at 3.00 Å and 4 Y at 3.34 Å", "Pd2": "5 Ge (1 at 2.40 and 4 at 2.50 Å) and 4 Y at 3.26 Å", "Au": "4 Ge at 2.57 Å, 4 Pd at 3.00 Å and 4 Y at 3.34 Å", "Ge1 and Ge2": "4 Pd at 2.50 Å, 4 Ge at 3.00 Å and 4 Y at 3.35 Å [distorted cuboctahedron]", "Ge3": "3 Pd (1 at 2.40 and 2 at 2.57 Å), 2 Au at 2.57 Å and 4 Y at 3.21 Å"}, "shortest_distances_of_other_pairs_Å": {"Pd–Pd": 3.99}, "lowest_mixture_of_other_formulas": [{"formula": "YPd2Ge2", "space_group": "I4/mmm", "share_of_atoms": 0.5, "formation_energy_eV_per_atom": -0.837, "structure_is_by_analogy": true}, {"formula": "YAuGe", "space_group": "P6_3mc", "share_of_atoms": 0.3, "formation_energy_eV_per_atom": -0.919, "structure_is_from": "the Materials Project"}, {"formula": "PdGe", "space_group": "Pnma", "share_of_atoms": 0.2, "formation_energy_eV_per_atom": -0.418, "structure_is_from": "the Materials Project"}], "energy_above_that_mixture_meV_per_atom": 45}, "notes_on_the_results": {"notes": ["No lower state came from starting with parallel spins."]}, "run_times": {"relaxation_and_ground_state": ["The learned potential PET-MAD, first guess at the structure, which DFT may not use (10 atoms): 12 s on 4 vCPUs (AMD EPYC).", "r²SCAN single point, 5 runs (10 atoms): from 12 s (196 k-points, light settings) to 29 s (486 k-points) on 4 vCPUs (AMD EPYC), summing to 95 s.", "r²SCAN relaxation (10 atoms, 196 k-points, 5 steps): 27 s on 4 vCPUs (AMD EPYC).", "r²SCAN single point with band energies (10 atoms, 256 k-points, bands at 126 k-points): 17 s on 16 vCPUs (AMD EPYC).", "r²SCAN single point with density of states (10 atoms, 147 k-points, 1,176-point k-mesh for the density of states): 33 s on 4 vCPUs (AMD EPYC).", "r²SCAN+SOC single point with density of states (10 atoms, 147 k-points, 1,176-point k-mesh for the density of states): 35 s on 16 vCPUs (AMD EPYC).", "Together these used 25 vCPU-minutes."]}}